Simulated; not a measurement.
{"step": "Zn(C2H5)2* + WOCl4* → Zn(C2H5)2Cl* + WOCl3*", "face": "W(110)", "about": "Part of a network of reactions for the thermal atomic layer deposition of W on itself. The slab was cut from the crystal at rev-vdW-DF2's lattice (a = 3.172 Å), and is 6.7 Å thick, with its lowest 50% of atoms held. In rev-vdW-DF2's tests of this slab with Cl, CO and an adatom, a finer k-mesh than the energies' moved an energy of adsorption by up to 0.04 eV (2.1%), a wider cell (where the site was the same) by 0.010 eV (0.5%), and more held layers by 0.02 eV (0.8%), where the percentages are of those energies' mean size.", "method": "Plane-wave PAW DFT in our DFT code. rev-vdW-DF2 made the structures and vibrations, from starts that learned potentials proposed, and r²SCAN+rVV10, optB88-vdW and RPBE are single points on those structures. optB88-vdW is close kin to rev-vdW-DF2, so their agreement shows little, and RPBE has no dispersion, so it binds large fragments too weakly. A star marks what is adsorbed. Each fragment is alone in its cell on a clean face, where a film that grows is crowded and rough. Energies are electronic, with no zero-point energy unless they say so. The slab is W64, with its lowest 32 atoms held, in a cell of 1.14 nm² by 25 Å, with a dipole correction. Its k-mesh is 3×3 for structures and 3×3 for energies, which are extrapolated from a Gaussian smearing of 0.2 eV. Each energy had a search for lower electronic states. rev-vdW-DF2's also tested for a magnet, and the other methods have spin only where it found one. Reactants and products are each at their lowest found, and apart, from runs that aren't among those timed here. For a metal complex that any cycle doses, a whole silane, H2, O2, O3 and N2O, that is only among the forms in which it lands from the gas.", "search": "The learned potential PET-MAD began 36 scans and 80 guesses with the bonds half made, and refined the lowest.", "known_errors": ["Against 9 binding energies of H, O and small molecules on Ru, Rh and Ir, derived from measurements, the mean absolute error was 0.33 eV (29% of the mean size) in rev-vdW-DF2, 0.49 (43%) in r²SCAN+rVV10, 0.33 (29%) in optB88-vdW and 0.29 (25%) in RPBE. In rev-vdW-DF2, all of them were too strong. RPBE's error is mostly that of NH₃ and two alkanes, which it binds too weakly or not at all. In rev-vdW-DF2, 7 differences between them of over 0.2 eV (0.61 on average) were 25% off, and 100% had the right sign. So rev-vdW-DF2 missed our pass mark (0.2 eV and 25%, with differences under 50% off and 85% right in sign). Trends between faces are barely tested. No measured case had a halogen, a precursor or a large ligand, or was on Mo or a compound.", "In all 26 whole reactions that were checked against tabulated enthalpies (of metal halides, carbonyls and RuO₄), all four methods put the way from the gaseous precursor to the film too far uphill, by a mean 1.6 to 1.9 eV a molecule (47% to 57% of the mean size). Their spread doesn't show this error, and how it's shared among the steps is unknown.", "A random 162 steps were searched again on PET-MAD alone, about three times as hard and from another seed. In rev-vdW-DF2 its top was over 0.1 eV lower (about 14% of a typical barrier) in 24, and that much higher in 11. Only 10 of the lower ones were converged saddles that lead to the products, and those were at most 0.5 eV lower.", "As a test of the program alone, VASP made r²SCAN+rVV10 single points on the same structures for 1099 steps of smaller fragments without spin. Its barriers differed from our DFT code's by a mean 0.004 eV (0.6% of their mean size), and by at most 0.03."], "outcome": "Its barrier is unknown, which doesn't show that the step is slow. The search with the potential found no path from these reactants to these products.", "reaction_energy_eV": {"rev-vdW-DF2": 0.46, "r²SCAN+rVV10": 0.67, "optB88-vdW": 0.34, "RPBE": -0.17, "range": "0.84 eV, 205% of their mean size (0.33 eV without RPBE)", "signs": "differ, but only by RPBE's"}, "run_times": ["a search for a fragment's poses with the learned potential PET-MAD (115 atoms): 1,599 s on 16 vCPUs (AMD EPYC).", "a search for a step's saddles with the learned potential PET-MAD (121 atoms): 2,919 s on 16 vCPUs (Intel Xeon)."]}